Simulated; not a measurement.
{"formula": "GaAlO3", "space_group": "Pna2_1", "property": "point defect", "of": {"defect": "Cr on Ga's site", "site": ["Ga", "4a", 0.1811, 0.1495, 0]}, "method": {"name": "HSE06 supercell at one k-point, with the atoms held where r²SCAN left them after a search in PBEsol, and corrected for its size", "program": "VASP 6.6.1, with our DFT code for the band gap and the permittivities, and pydefect 0.10.1 for the correction", "known_error": "Twelve levels of V to Ni in five semiconductors, none an oxide or halide, lay 0.2 eV too near the valence band on average and up to 0.75."}, "notes": ["VASP then ran HSE06 on five of the defect's structures and on the perfect cell, with the atoms held. Those are the states that were stable in r²SCAN or might become so, with any other spin that lay lowest in PBEsol but that neither of the two could hold, and the hybrid hasn't tested any other charge. The valence-band top is the perfect cell's highest level, moved by r²SCAN's step from its k-point to the true top, and the gap of 5.3 eV is HSE06's by our DFT code.", "Only the nearest neighbours are listed, so longer bonds may be left out.", "The remaining notes are on the crystal's structure and ground state.", "The gap in r²SCAN is typically 20 to 30% too narrow, by our tests."], "caution": "Some of these results are doubtful; see the notes after them.", "structure": {"cell": {"a": 4.94, "b": 8.513, "c": 9.063}, "sites": [["Ga", "4a", 0.1811, 0.1495, 0], ["Ga", "4a", 0.1848, 0.8421, 0.1862], ["Al", "4a", 0.1787, 0.4659, 0.2016], ["Al", "4a", 0.1888, 0.1576, 0.4093], ["O", "4a", 0.0175, 0.6793, 0.0592], ["O", "4a", 0.0301, 0.3359, 0.0597], ["O", "4a", 0.0372, 0.0126, 0.5605], ["O", "4a", 0.1491, 0.8308, 0.8223], ["O", "4a", 0.1511, 0.5073, 0.7909], ["O", "4a", 0.1685, 0.155, 0.7954]], "relaxed_in": "r²SCAN", "starting_structure": "a calculated one from the Materials Project"}, "values": {"host_band_gap_eV": 5.28, "stable_charges": [2, 1, 0, -1], "transition_levels": [{"charges": "+2/+1", "above_valence_band_eV": 0.59, "below_conduction_band_eV": 4.7}, {"charges": "+1/0", "above_valence_band_eV": 2.2, "below_conduction_band_eV": 3.09}, {"charges": "0/-1", "above_valence_band_eV": 4.16, "below_conduction_band_eV": 1.12}]}, "ground_state": {"method": "r²SCAN", "program": "our DFT code", "energy_above_hull_meV_per_atom": 30, "magnetic_order": "none"}, "notes_on_the_results": {"notes": ["Charges from +3 to −1 were calculated, in a supercell of 80 atoms whose images lie 9.8 Å apart. There, at one mean-value k-point, away from Γ, VASP relaxed 31 defect structures with PBEsol, and then, with r²SCAN, the best at each charge that the defect held. A relaxation stops, often at its first step in the second functional, once it is predicted to gain under 4 meV more in the first or 8 meV in the second, and that gain is counted. One that runs out of steps may have up to 50 meV left. The size correction (after Kumagai and Oba) uses a static permittivity of 13.6 to 15.5 by axis. Of two sites it is on the one that is lowest at a charge of +3, by 0.20 eV in PBEsol. Its other charges were started only there, and on another site its levels may differ.", "As the Fermi level rises through the gap, the defect's charge goes from +2 to +1, then 0, then −1. (+2/+1) lies 0.59 eV above the valence-band top and 4.70 eV below the conduction-band bottom. (+1/0) lies 2.20 eV above the valence-band top and 3.09 eV below the conduction-band bottom. (0/−1) lies 4.16 eV above the valence-band top and 1.12 eV below the conduction-band bottom.", "Counting from the valence-band top, the study from r²SCAN's energies, in the same gap, has (+3/+2) at 0.57 eV; (+2/+1) at 1.15 eV; (+1/0) at 2.60 eV; (0/−1) at 4.52 eV.", "At a charge of +2, with one unpaired electron and 88% of the atoms' spin on one Cr, it has 4 O at 1.69 to 1.73 Å, where Ga had 4 O at 1.81 to 1.86 Å. At a charge of +1, with two unpaired electrons and 96% of the atoms' spin on one Cr, it has 4 O at 1.78 Å, where Ga had 4 O at 1.81 to 1.86 Å. At a charge of 0, with three unpaired electrons and 96% of the atoms' spin on one Cr, it has 4 O at 1.85 to 1.94 Å, where Ga had 4 O at 1.81 to 1.86 Å, and lies 0.3 Å off the site. At a charge of −1, with four unpaired electrons and 97% of the atoms' spin on one Cr, it has 4 O at 1.90 to 2.09 Å, where Ga had 4 O at 1.81 to 1.86 Å, and lies 0.3 Å off the site.", "At a charge of +3, HSE06 leaves a force of 1.3 eV/Å, net of any in the perfect cell, on an atom of a localised state that misses being stable by 0.05 eV, so that state might gain up to some tenths of an eV by relaxing.", "At a charge of +1 at least one starting structure didn't settle, or rearranged the whole cell, and is left out. Where Cr has a partly filled d or f shell, its levels are less sure, since its structures and spins come from semilocal functionals, and a hybrid too can misplace such a shell.", "In the study in r²SCAN, the last hole at a charge of +2 is bound hardly more deeply, if at all, than one that traps itself in the perfect crystal, which gains 1.29 eV with its self-interaction avoided. So it may belong or pass to the host, and that charge may not be stable. HSE06 often makes so wide a gap too narrow, by a few tenths of an eV or, in the widest, by over 2 eV, so levels may lie further from one edge or both than is given, and one just inside the true gap may be missed.", "Another form of this crystal is 3 meV per atom lower, so this one may be unstable to a distortion that this supercell can't hold."]}, "run_times": {"this_property": ["Our DFT code, r²SCAN single point (40 atoms, 24 k-points): 20 s on 4 vCPUs (AMD EPYC).", "Our DFT code, HSE06 single point with band energies (40 atoms, 16 k-points, bands at 1 k-point): 2.2 min on 16 vCPUs (AMD EPYC).", "Our DFT code, r²SCAN single point with band energies (40 atoms, 54 k-points, bands at 4 k-points): 14 s on 16 vCPUs (AMD EPYC).", "Our DFT code, r²SCAN DFPT Γ-point phonons, permittivity and Born charges with their ground state (40 atoms, 24 k-points, further k-points of its own for the field's response): 2.5 min on 16 vCPUs (AMD EPYC).", "pydefect, finite-size charge corrections, 31 runs: 2 to 3 s each on 4 vCPUs, summing to 69 s.", "Its runs, timed or not, include those on the perfect crystal, and the semilocal search for the defect's structures."]}}